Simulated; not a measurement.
{"formula": "Ca8MgCu2", "space_group": "C2/m", "property": "optical response and colour of a metal", "method": {"name": "r²SCAN", "program": "dft", "known_error": "In our tests on 21 metals, its reflectance near 633 nm missed the measured one by 4 percentage points in the median, but by 19 to 28 in copper, TiN and AuAl₂, and in an earlier test by 38 in VN."}, "notes": ["The spectrum is that of independent particles, without local fields or spin–orbit coupling. The free electrons' damping isn't calculated, but taken as 0.1 eV. The transitions between bands are smeared by 0.1 eV, and their lifetimes, which would smooth peaks and dips, are left out.", "A reflectance is a flat surface's at normal incidence, and the colour is that of its mirror reflection in daylight. They and ε are means over polarisations. The film is free-standing and has that mean ε, and the sunlight is AM1.5G. The sphere is far smaller than the wavelength, and a value for a range is a mean over photon energy.", "The lowest plasmon is taken as the first energy at which ε₁ rises through zero with an ε₂ under 2, or under 5 if that zero is sharp. The strongest peak of energy loss can lie far higher. Over 8 eV ε₁ often grazes zero, so the plasmon can be many eV wide, and another zero could have counted. Its energy hasn't been tested against measurement."], "values": {"unscreened_plasma_energy_of_free_electrons_eV": 2.77, "least_unscreened_plasma_energy_over_polarisations_eV": 2.53, "polarisation_of_plasmon_and_onset": "in the direction in which the crystal conducts best", "lowest_plasmon_eV": 9.29, "interband_onset_eV": null, "reflectance_percent": {"450 nm": 62, "550 nm": 71, "633 nm": 74, "650 nm": 74}, "permittivity_at_633_nm": {"ε1": -9.9, "ε2": 6.2}, "interband_ε2": {"0.5 eV": 104, "0.75 eV": 51, "1 eV": 29, "1.25 eV": 16, "1.5 eV": 11, "2 eV": 5.8, "3 eV": 2.7, "5 eV": 2.7}, "plasmonic_quality_−ε1/ε2_at_633_nm": 1.6, "colour_CIELAB": {"L*": 88, "a*": -1, "b*": 8, "C*": 8}, "sunlight_absorbed_by_an_opaque_piece_percent": 27, "daylight_through_a_10_nm_film_percent": 55, "width_of_hyperbolic_range_eV": 0.0, "absorption_of_a_small_sphere_in_water_um2_per_um3": {"400 to 700 nm": 60, "700 to 1350 nm": 5.1}, "mean_interband_ε2_from_800_to_2500_nm": 37}, "structure": {"cell": {"a": 9.388, "b": 13.734, "c": 5.86, "beta": 104.09}, "sites": [["Ca", "4g", 0, 0.2483, 0], ["Ca", "4i", 0.3823, 0, 0.2], ["Ca", "8j", 0.1954, 0.1316, 0.5852], ["Mg", "2a", 0, 0, 0], ["Cu", "4h", 0, 0.3159, 0.5]], "relaxed_in": "r²SCAN", "starting_structure": "a calculated one from the Alexandria database"}, "ground_state": {"method": "r²SCAN", "program": "dft", "energy_above_hull_meV_per_atom": 67, "magnetic_order": "none"}, "notes_on_the_results": {"notes": ["The free electrons' plasma energy is 2.77 eV (2.9 along a, 2.9 along b and 2.5 perpendicular to the ab plane). The plasmon is given for light polarised in the direction in which the crystal conducts best. With the transitions between bands, the lowest plasmon lies at 9.29 eV, where that polarisation's ε₁ rises through zero and ε₂, with the free electrons' part, is 0.37.", "Up to 8 eV, the mean ε₂ of the transitions between bands has a local peak of 2.9 at 5.2 eV. For light polarised in the direction in which the crystal conducts best, the ε₂ of the transitions between bands is already over 1 at 0.3 eV, the lowest energy that is looked at, so no onset is given. A clear window, in which it stays under 1 just above the plasmon, is looked for only where the plasmon lies under 5 eV.", "At 633 nm, depending on the polarisation, the reflectance runs from 73 to 75%, a contrast of 2 points.", "Between 0.5 and 5 eV, a small sphere of it in water absorbs with its most prominent peak at 2.84 eV, where its cross-section for each volume is 111 μm² per μm³ and ε is −3.6 + 2.5i for the polarisation that absorbs most. The sphere's plasmon needs ε₁ near −3.5 and a small ε₂.", "From 4.52 eV to 5.11 eV, ε₁ is negative for one polarisation and positive for another. But to count as hyperbolic it has to be larger in size than ε₂ in both, and no such range is 0.05 eV wide. Within that stretch it comes nearest at 4.96 eV, where ε is −0.41 + 2.5i along b and 0.35 + 2.8i at 42° from c."]}, "run_times": {"this_property": ["r²SCAN single point with independent-particle optics (11 atoms, 200 k-points, 100-point k-mesh for the optics, 204 bands, k·p interpolation between the k-points): 66 s on 16 vCPUs (AMD EPYC)."]}}